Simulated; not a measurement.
{"material": "P4₂/mnm TaO₂(100) on I-4 Ti₃Ge(101)", "family": "joints between two conductors", "design": {"substrate": "Ti3Ge", "film": "TaO2", "fit": 1}, "method": "One abrupt interface between two stoichiometric slabs in vacuum, at 0 K, with the film strained to the substrate. Indices are on the axes of each space group's standard setting. Each crystal was relaxed beforehand in r²SCAN+rVV10 in VASP. The learned potential PET-MAD ranked its faces and endings, and with D3 chose the arrangement, and but for magnetic metals and some other magnets set the film's thinning and inner displacements and each slab's far face, which DFT holds as they are. r²SCAN+rVV10 in our DFT code (PAW, 480 eV, dipole correction) relaxed up to 6 Å on each side of the interface, and the same atoms of each slab alone, for up to three pairs of endings. The values are those of the pair with the highest work of separation less the cost of its two cuts, which is the potential's less what the bare slabs gain in DFT.", "check_against_measurements": {"summary": "The works were compared with published values for 30 pairs. The 6 pairs of solid elements, whose values rest on estimated surface energies, were 0.27 J/m² off (root mean square), but the 24 of a metal on a carbide, nitride or boride, mostly measured as liquid drops and then raised by 28% (the median by which the solid metals' calculated surface energies exceed their liquids' measured surface tensions), were 1.3 J/m² too high on average, and their differences hardly beat predicting none (1.15 against 1.26 J/m²). The work functions of 41 faces, nearly all of elements, were 0.31 eV off, and 0.11 eV too low on average. Works between other compounds, and the distance, are unchecked. About a fifth of the library was added after this comparison: most of its magnets, ordered alloys and semimetals, every crystal of over 24 atoms, and those with Pr, Nd or a noble gas.", "properties": {"work of separation": {"bar": "missed, with an error in a change of 1.18 J/m², against a bar of 0.45 and 1.44 for predicting no change", "least_change_taken_as_resolved": "1.45 J/m²"}, "contact potential": {"bar": "missed, with an error in a change of 0.41 eV, against a bar of 0.30 and 0.82 for predicting no change", "least_change_taken_as_resolved": "0.45 eV"}}}, "warnings": ["Nothing tests how far the two crystals would react in time, or whether this interface could be grown. Other faces, endings or oxygen contents can give very different values."], "substrate": {"formula": "Ti3Ge", "space_group": "I-4", "lattice_lengths_A": [10.184, 10.184, 5.129], "face": "(101)", "cells_in_the_ending": 1, "outer_planes_before_relaxing": "Ti₂, TiGe at 0.8 Å, Ti₂Ge at 1.3 Å, Ti at 1.8 Å", "on_the_relaxed_bare_face": "each element's outermost atom lies at a depth of 0.0 Å for Ti and 0.4 Å for Ge", "bare_work_function_eV": 3.73}, "film": {"formula": "TaO2", "space_group": "P4_2/mnm", "lattice_lengths_A": [4.948, 4.948, 2.853], "face": "(100)", "cells_in_the_ending": 1, "outer_planes_before_relaxing": "O, Ta at 1.1 Å, O at 2.1 Å, O at 2.5 Å", "on_the_relaxed_bare_face": "each element's outermost atom lies at a depth of 0.0 Å for O and 1.3 Å for Ta", "note": "The lattice lengths are the unstrained crystal's, and the bare levels the strained film's.", "bare_work_function_eV": 4.65}, "fit": "4 cells of TaO₂(100) on 1 of Ti₃Ge(101), with [012] along [1-1-1], in 58.1 Å² and 108 atoms; the film is strained by +2.9% and −0.1% in the plane and −2.1% along its normal", "values": {"work_of_separation_J_per_m2": 2.67, "shortest_distance_across_A": 1.9, "contact_potential_eV": 0.92}, "standard_errors": {"work_of_separation_J_per_m2": 0.01, "contact_potential_eV": 0.17, "shortest_distance_across_A": 0.02}, "definitions": {"work_of_separation_J_per_m2": "The energy to part the interface into two relaxed slabs, with the film still strained.", "shortest_distance_across_A": "The shortest distance between an atom of the substrate and one of the film.", "contact_potential_eV": "The film's work function less the substrate's, on the bare faces that join.", "standard_errors": "Rough allowances for tied endings, a field in a slab, charge in r²SCAN's bands or a semimetal's gap on the k-mesh. They aren't statistical, and leave out the method's own error."}, "search": ["the learned potential PET-MAD, with D3's dispersion, relaxed 48 placings of 3 pairs of endings, and has a work of separation of 2.63 J/m² for this one", "Ti₃Ge ends, before relaxing and in one cell of its face, in Ti₂, TiGe at 0.8 Å, Ti₂Ge at 1.3 Å, Ti at 1.8 Å", "TaO₂ ends, before relaxing and in one cell of its face, in O, Ta at 1.1 Å, O at 2.1 Å, O at 2.5 Å"], "other_endings": ["in the same DFT with Ti₃Ge ending in Ge, Ti₂ at 0.7 Å, Ti₃ at 1.2 Å, TiGe at 1.8 Å, which ranks 0.03 J/m² behind: contact potential +0.58 eV and work of separation 2.66 J/m², with a bare work function of 4.07 eV for Ti₃Ge and O–Ti nearest across (its joined cell's furthest atom, of O, moved 0.88 Å; less sure, for the start of a reaction or of mixing)", "in the same DFT with Ti₃Ge ending in Ti, TiGe at 0.6 Å, Ti₂Ge at 1.1 Å, Ti at 1.6 Å (the cut goes through a plane of Ti₂, and leaves it partly filled, with Ti), which ranks 0.66 J/m² behind: contact potential +0.95 eV and work of separation 2.03 J/m², with a bare work function of 3.70 eV for Ti₃Ge and O–Ti nearest across (its joined cell's furthest atom, of Ge, moved 0.61 Å)", "another pair of endings ties with the first, in this ranking or in the potential's alone, so its values could have come first"], "bonding": "shortest distance across 1.90 Å (O–Ti, the film's atom first); contacts within 1.17 times their covalent radii and 0.7 Å of both atoms' shortest: O–Ti 17.2 per nm² at 1.90–2.30 Å, Ta–Ge 6.9 per nm² at 2.69–2.93 Å, Ta–Ti 3.4 per nm² at 2.70–2.76 Å", "structure": {"cell_A": [[7.644, 0.0, 0.0], [0.86, 7.596, 0.0], [0.0, 0.0, 40.32]], "symbols": "Ge Ti Ti Ti Ti Ti Ti Ge Ti Ti Ti Ge Ge Ti Ti Ti Ge Ti Ti Ti Ti Ti Ti Ge Ti Ti Ti Ge Ge Ti Ti Ti Ge Ti Ti Ti Ti Ti Ti Ge Ti Ti Ti Ge Ge Ti Ti Ti O Ta O O Ta O O Ta O O Ta O O Ta O O Ta O O Ta O O Ta O O Ta O O Ta O O Ta O O Ta O O Ta O O Ta O O Ta O O Ta O O Ta O O Ta O O Ta O O Ta O", "substrate_atoms": 48, "positions_from_the_learned_potential_A": [[1.84, 1.2, 7.45], [1.08, 6.83, 8.04], [1.76, 3.69, 8.31], [7.1, 2.13, 8.35], [4.12, 1.73, 8.58], [3.93, 6.72, 8.59], [6.74, 4.96, 9.13], [4.17, 4.22, 9.22], [7.06, 7.56, 9.98], [1.29, 0.89, 10.1], [1.93, 5.64, 10.28], [0.53, 3.4, 10.5], [3.8, 0.54, 10.75], [5.7, 2.66, 10.81], [2.95, 2.99, 11.35], [4.63, 5.55, 11.53], [0.96, 7.16, 12.13], [7.18, 5.01, 12.38], [7.8, 2.11, 12.73], [5.32, 0.44, 12.83], [2.49, 0.26, 12.99], [2.41, 5.11, 13.21], [5.02, 3.34, 13.42], [2.42, 2.66, 14.01], [5.34, 5.91, 14.41], [8.12, 6.87, 14.66], [7.84, 4.05, 14.9], [6.45, 1.78, 14.96], [3.02, 6.64, 15.29], [4.05, 1.06, 15.38], [1.21, 1.41, 15.84], [2.97, 4.08, 16.08], [6.83, 5.64, 16.7], [5.48, 3.44, 16.9], [6.05, 0.58, 17.37], [4.46, 6.4, 17.44], [1.57, 6.32, 17.5], [0.74, 3.6, 17.66], [3.31, 1.84, 17.82], [0.77, 1.16, 18.32], [3.88, 4.04, 19.53], [6.42, 5.54, 19.38], [6.42, 2.66, 19.42], [4.65, 0.51, 19.66], [1.47, 4.89, 19.7], [3.15, 7.04, 19.72], [7.18, 0.17, 20.3], [1.6, 2.36, 20.43], [3.17, 6.91, 32.87], [3.16, 0.5, 31.59], [5.54, 4.25, 30.78], [4.99, 7.0, 30.38], [4.64, 5.26, 29.24], [6.45, 5.36, 28.23], [3.66, 6.35, 27.93], [3.16, 0.49, 26.82], [5.61, 4.17, 25.83], [5.03, 6.98, 25.47], [4.62, 5.22, 24.37], [6.42, 5.34, 23.46], [3.68, 6.36, 23.03], [3.22, 0.59, 22.04], [5.61, 4.13, 20.71], [1.04, 5.01, 32.87], [1.9, 6.2, 31.59], [3.41, 2.35, 30.78], [2.87, 5.1, 30.38], [2.52, 3.36, 29.24], [4.33, 3.46, 28.23], [1.53, 4.45, 27.93], [1.89, 6.19, 26.82], [3.5, 2.24, 25.81], [2.87, 5.09, 25.51], [2.62, 3.39, 24.41], [4.38, 3.48, 23.38], [1.54, 4.34, 23.05], [1.84, 6.09, 22.03], [3.33, 2.64, 21.2], [6.56, 3.11, 32.87], [7.41, 4.3, 31.59], [1.29, 0.45, 30.78], [0.74, 3.2, 30.38], [0.39, 1.46, 29.24], [2.2, 1.57, 28.23], [7.05, 2.55, 27.93], [7.41, 4.29, 26.82], [1.37, 0.36, 25.81], [0.79, 3.16, 25.48], [0.31, 1.43, 24.39], [2.14, 1.62, 23.47], [7.05, 2.52, 23.03], [7.43, 4.3, 21.89], [1.28, 0.49, 21.24], [4.43, 1.21, 32.87], [5.29, 2.4, 31.59], [7.67, 6.15, 30.78], [6.26, 1.3, 30.38], [6.77, 7.16, 29.24], [0.94, 7.26, 28.23], [4.92, 0.65, 27.93], [5.29, 2.39, 26.82], [7.76, 6.04, 25.81], [6.25, 1.27, 25.53], [6.82, 7.14, 24.41], [0.96, 7.24, 23.43], [5.02, 0.58, 23.02], [5.25, 2.31, 21.87], [7.38, 6.24, 21.23]], "relaxed_positions_A": [[1.84, 1.2, 7.45], [1.08, 6.83, 8.04], [1.76, 3.69, 8.31], [7.1, 2.13, 8.35], [4.12, 1.73, 8.58], [3.93, 6.72, 8.59], [6.74, 4.96, 9.13], [4.17, 4.22, 9.22], [7.06, 7.56, 9.98], [1.29, 0.89, 10.1], [1.93, 5.64, 10.28], [0.53, 3.4, 10.5], [3.8, 0.54, 10.75], [5.7, 2.66, 10.81], [2.95, 2.99, 11.35], [4.63, 5.55, 11.53], [0.96, 7.16, 12.13], [7.18, 5.01, 12.38], [7.8, 2.11, 12.73], [5.32, 0.44, 12.83], [2.49, 0.26, 12.99], [2.41, 5.11, 13.21], [5.02, 3.34, 13.42], [2.42, 2.66, 14.01], [5.34, 5.91, 14.41], [8.12, 6.87, 14.66], [7.84, 4.05, 14.9], [6.45, 1.78, 14.96], [3.01, 6.64, 15.29], [4.03, 1.05, 15.44], [1.2, 1.44, 15.89], [2.94, 4.05, 16.14], [6.82, 5.65, 16.71], [5.47, 3.42, 16.94], [6.06, 0.58, 17.37], [4.44, 6.47, 17.44], [1.58, 6.32, 17.53], [0.7, 3.59, 17.73], [3.32, 1.79, 17.91], [0.76, 1.15, 18.38], [3.93, 4.01, 19.56], [6.4, 5.47, 19.4], [6.37, 2.64, 19.45], [4.7, 0.45, 19.71], [1.55, 4.92, 19.71], [3.15, 7.04, 19.77], [7.2, 0.06, 20.31], [1.53, 2.35, 20.55], [3.15, 6.87, 32.93], [3.15, 0.46, 31.66], [5.52, 4.21, 30.85], [4.98, 6.96, 30.44], [4.63, 5.22, 29.3], [6.44, 5.33, 28.29], [3.64, 6.31, 28.0], [3.14, 0.45, 26.89], [5.61, 4.1, 25.87], [5.02, 6.93, 25.57], [4.65, 5.2, 24.45], [6.41, 5.29, 23.47], [3.65, 6.34, 23.16], [3.2, 0.5, 22.08], [5.54, 4.16, 20.8], [1.03, 4.97, 32.93], [1.88, 6.16, 31.66], [3.4, 2.31, 30.85], [2.85, 5.06, 30.44], [2.5, 3.32, 29.3], [4.31, 3.43, 28.29], [1.52, 4.41, 28.0], [1.88, 6.15, 26.89], [3.5, 2.19, 25.83], [2.89, 5.03, 25.57], [2.52, 3.32, 24.47], [4.3, 3.5, 23.43], [1.49, 4.36, 23.15], [1.87, 6.09, 22.11], [3.28, 2.6, 21.25], [6.54, 3.07, 32.93], [7.4, 4.26, 31.66], [1.27, 0.42, 30.85], [0.73, 3.16, 30.44], [0.38, 1.42, 29.3], [2.19, 1.53, 28.29], [7.03, 2.51, 28.0], [7.4, 4.25, 26.89], [1.37, 0.3, 25.84], [0.76, 3.12, 25.58], [0.34, 1.44, 24.45], [2.12, 1.59, 23.46], [6.98, 2.51, 23.14], [7.41, 4.16, 21.9], [1.23, 0.48, 21.29], [4.42, 1.17, 32.93], [5.27, 2.36, 31.66], [7.65, 6.11, 30.85], [6.24, 1.26, 30.44], [6.75, 7.12, 29.3], [0.92, 7.22, 28.29], [4.91, 0.61, 28.0], [5.27, 2.35, 26.89], [7.77, 5.99, 25.84], [6.26, 1.21, 25.57], [6.74, 7.07, 24.44], [0.88, 7.27, 23.45], [5.0, 0.59, 23.1], [5.2, 2.31, 21.92], [7.44, 6.1, 21.26]], "largest_force_eV_per_A": 0.078}, "run_times": ["structure search with the learned potential PET-MAD and D3 (108 atoms): 284 s on 16 vCPUs (AMD EPYC).", "r²SCAN+rVV10 relaxation of a slab in our DFT code, 7 runs (48 to 108 atoms): 62 to 732 s each on 16 vCPUs (AMD EPYC, Intel Xeon).", "r²SCAN+rVV10 single point of a slab in our DFT code, 7 runs (48 to 108 atoms): 37 to 218 s each on 16 vCPUs (AMD EPYC, Intel Xeon)."]}